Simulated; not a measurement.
{"formula": "CdCN2", "space_group": "R-3m", "property": "point defect", "of": {"defect": "Y on Cd's site"}, "method": {"name": "r²SCAN supercell at one k-point, searched from several starting structures in PBEsol, corrected for its size, and set against HSE06's band edges", "program": "VASP 6.6.1, with our DFT code for the band edges and the permittivity, and pydefect 0.10.1 for the correction", "known_error": "Twenty donors' levels were 0.15 eV from measured ones on average, but the seven deeper than 0.1 eV were 0.4 off and the worst 1.4; formation energies were 0.5 eV off for Schottky and Frenkel pairs, nearly all in halides, and a like calculation of neutral oxygen vacancies was 0.8 eV off."}, "notes": ["Charges from +1 to −1 were calculated, in a supercell of 64 atoms whose images lie 9.5 Å apart. There, at one mean-value k-point, away from Γ, VASP relaxed eight defect structures with PBEsol, and then, with r²SCAN, the best at each charge that the defect held. A relaxation stops, often at its first step in the second functional, once it is predicted to gain under 4 meV more in the first or 8 meV in the second, and that gain is counted. One that runs out of steps may have up to 50 meV left. The size correction (after Kumagai and Oba) uses a static permittivity of 8.1 to 16.9 by axis.", "Only the nearest neighbours are listed, so longer bonds may be left out. Where Y has a partly filled d shell, its levels are less sure, since r²SCAN misplaces such a shell. HSE06 often makes so wide a gap too narrow, by a few tenths of an eV or, in the widest, by over 2 eV, so levels may lie further from one edge or both than is given, and one just inside the true gap may be missed. The edges' error also passes into the formation energies of charged states, and of those with a shallow or localised carrier.", "The remaining notes are on the crystal's structure and ground state.", "The gap in r²SCAN is typically 20 to 30% too narrow, by our tests."], "caution": "Some of these results are doubtful; see the notes after them.", "structure": {"cell": {"a": 3.547, "c": 14.549}, "sites": [["Cd", "3a", 0, 0, 0], ["C", "3b", 0, 0, 0.5], ["N", "6c", 0, 0, 0.4156]], "relaxed_in": "r²SCAN", "starting_structure": "a measured one from the Crystallography Open Database"}, "values": {"host_band_gap_eV": 3.63, "stable_charges": null, "transition_levels": [{"charges": "+1/0", "above_valence_band_eV": null, "below_conduction_band_eV": null}, {"charges": "0/-1", "above_valence_band_eV": null, "below_conduction_band_eV": null}], "formation_energy_with_fermi_level_at_valence_band_top_eV": {"+1": -1.51, "0": null, "-1": 4.78}, "formation_energy_with_fermi_level_in_mid_gap_eV": 0.3, "growth_for_these_energies": {"chemical_potentials_from_elements_at_0_K_eV": {"Y": -5.02, "Cd": 0.0}, "in_equilibrium_with": ["elemental C", "elemental Cd", "solid Y₂(CN₂)₃ (structure by analogy)"]}, "unpaired_electrons": {"+1": 0, "0": 1, "-1": 0}}, "ground_state": {"method": "r²SCAN", "program": "our DFT code", "energy_above_hull_meV_per_atom": 0, "magnetic_order": "none"}, "notes_on_the_results": {"notes": ["Aligned by the mean electrostatic potential, HSE06's valence-band top lies 0.48 eV below r²SCAN's, and its conduction-band bottom 0.36 eV above r²SCAN's, whose gap is 2.79 eV with the supercell's settings. Unless it is said below, a deep level stays put while those edges move, so its depth changes by that edge's shift.", "The charges' crossing (+1/−1) lies 3.14 eV above the valence-band top.", "At a charge of +1, it has 6 N at 2.34 to 2.37 Å, where Cd had 6 N at 2.37 Å. At a charge of −1, it has 6 N at 2.27 to 2.56 Å and 1 C at 2.43 Å, where Cd had 6 N at 2.37 Å, and lies 0.3 Å off the site. At a charge of 0 the defect has the localised electron. 40% of its orbital is on one Cd. The Cd's 6 bonds to N, of 2.34 to 2.43 Å, lengthen by between 0.10 and 0.27 Å.", "By these energies the crystal can't form from N₂ at 1000 K and 1 bar (−1.03 eV for N), so the growth that needs the least of that gas is taken, whether or not it is the best.", "The following capture's numbers are only for information, and aren't settled, since the energy of one of its two charges isn't. At a charge of 0 the defect can capture a hole from the valence-band top, which frees 3.13 eV. The atoms then move, by 2.6 amu^½ Å in mass-weighted distance, and give 1.01 eV to phonons, so the emission peaks at 2.12 eV. Of that relaxation, 0.29 eV is the correction for the cell's size, mostly for the ions' polarisation beyond it. The motion and its forces are only those within the cell. By the forces that set off that motion, the phonons' mean energy is 60 meV, and so the Huang–Rhys factor is 17. That makes the band 0.58 eV wide at half its height in the cold, and 0.64 eV at 300 K. The two states' parabolas cross 1.1 eV up, which is the classical barrier to capture without light. Any error in HSE06's gap passes into these energies.", "At a charge of 0 the electron is loosely trapped. In our tests such ones came out up to 1.1 eV deeper than in HSE06, so that charge's energy and levels aren't settled.", "These numbers aren't settled, and are only for information. The charges that came out stable are +1, 0 and −1. With the Fermi level at the valence-band top, the formation energy came out at 1.62 eV at a charge of 0. A localised carrier's energy is from an orbital of the distorted cell without it, and moves with its band edge from r²SCAN to HSE06. Counted from the valence-band top, the runs put the level (+1/0) at 3.13 eV and the level (0/−1) at 3.16 eV.", "With the Fermi level less than 1.51 eV above the valence-band top its energy is below zero, so it would form until it had pushed the Fermi level back."]}, "run_times": {"this_property": ["Our DFT code, r²SCAN single point (4 atoms, 196 k-points): 4 s on 4 vCPUs (AMD EPYC).", "Our DFT code, HSE06 single point with band energies (4 atoms, 196 k-points, bands at 2 k-points): 13 s on 16 vCPUs (AMD EPYC).", "Our DFT code, r²SCAN single point with band energies (4 atoms, 320 k-points, bands at 4 k-points): 4 s on 4 vCPUs (AMD EPYC).", "Our DFT code, r²SCAN DFPT Γ-point phonons, permittivity and Born charges with their ground state (4 atoms, 320 k-points, further k-points of its own for the field's response): 14 s on 4 vCPUs (AMD EPYC).", "pydefect, finite-size charge corrections, 10 runs: 2 to 5 s each on 4 vCPUs (AMD EPYC), summing to 26 s.", "Its runs, timed or not, include those on the perfect crystal, and any on an element, but not those behind its hull of competing phases."]}}